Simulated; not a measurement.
{"formula": "Sc4CuZn2Ga", "space_group": "R-3m", "property": "plasma frequency and Fermi velocity", "method": {"name": "r²SCAN", "program": "The DFT code and BoltzTraP2 26.3.1", "known_error": "In our tests on 28 metals, its plasma frequencies missed the measured ones by 13% in the median and were mostly too high, most of all in the magnets Fe and FeSn, at 1.7 and 2.6 times the measured."}, "notes": ["BoltzTraP2 interpolated the bands from 396 irreducible k-points. The sums over the Fermi surface are at 300 K, without spin–orbit coupling. The plasma frequency is Drude's, unscreened. All electrons are taken to have one mean free path λ, which isn't calculated. Correlations that make electrons heavier are left out."], "values": {"plasma_frequency_eV": 3.91, "rms_fermi_velocity_1e5_m_per_s": 4.01, "resistivity_times_mean_free_path_1e-16_ohm_m2": 13.7, "lowest_plasma_frequency_eV": 3.89, "highest_plasma_frequency_eV": 3.94, "resistivity_times_mean_free_path_along_best_axis_1e-16_ohm_m2": 13.6, "resistivity_times_mean_free_path_along_worst_axis_1e-16_ohm_m2": 13.8}, "structure": {"cell": {"a": 4.682, "c": 22.934}, "sites": [["Sc", "6c", 0, 0, 0.1227], ["Sc", "6c", 0, 0, 0.373], ["Cu", "3a", 0, 0, 0], ["Zn", "6c", 0, 0, 0.2504], ["Ga", "3b", 0, 0, 0.5]], "relaxed_in": "r²SCAN", "starting_structure": "a calculated one from the Alexandria database"}, "ground_state": {"method": "r²SCAN", "program": "dft", "energy_above_hull_meV_per_atom": 11, "magnetic_order": "none"}, "notes_on_the_results": {"notes": ["The plasma frequency is 3.89 eV in the ab plane and 3.94 along c, with a root mean square of 3.91. On their own k-mesh, these sums have 0.66 states per eV and atom at the Fermi level.", "The resistivity times λ is 13.8 × 10⁻¹⁶ Ω m² in the ab plane and 13.6 along c, with a harmonic mean of 13.7."]}, "run_times": {"this_property": ["r²SCAN single point with band energies, 2 runs (8 atoms, 338 k-points): 15 s (bands at 58 k-points) and 23 s (bands at 144 k-points) on 4 vCPUs (AMD EPYC).", "r²SCAN single point with band energies, 3 runs (8 atoms, 338 k-points): from 12 s (bands at 320 k-points) to 15 s (bands at 396 k-points) on 16 vCPUs (AMD EPYC), summing to 40 s.", "BoltzTraP2, band interpolation and Boltzmann transport, 3 runs (8 atoms, 7 bands): from 4 s (58 irreducible k-points) to 5 s (396 irreducible k-points) on 4 vCPUs (AMD EPYC), summing to 13 s.", "Together these used 14 vCPU-minutes."]}}